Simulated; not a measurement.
{"material": "amorphous PrTaO₄ on GaN", "family": "amorphous insulators on GaN and silicon carbide", "design": {"channel": "GaN", "host": "Pr", "guest": "Ta", "share": 0.5, "nitrogen": 0}, "what": "one periodic stack of amorphous PrTaO₄ and GaN(0001), with two interfaces", "formula": "Ga120Pr17Ta17H18N120O77", "method": "Quenched from the melt with the learned potential PET-MAD, and partly relaxed in r²SCAN (our DFT code) with the channel's inner planes held. The barriers use this stack's line-up, HSE06 edges for the channel, and dielectric-dependent PBE0 edges for the vibrating glass. The channel is two mirrored halves, whose backs are capped with hydrogen and face each other across a gap.", "check_against_measurements": {"summary": "Barriers for holes were compared with 18 photoemission values from three groups, mostly of simple oxides on GaN. A change of insulator within one group's values was 0.63 eV off, against 1.03 eV for predicting no change, but among the metal oxides alone it was hardly better than predicting no change. Barriers for electrons failed the same check (1.6 eV off, no better than no change), and oxynitrides, the interface's own dipole and the other properties are unchecked.", "properties": {"barrier for holes": {"bar": "missed, with an error in a change of 0.63 eV, where 0.5 was allowed and predicting no change gives 1.03", "least_change_taken_as_resolved": "0.65 eV"}}, "failed": {"barrier for electrons": "an error in a change of 1.63 eV, against a bar of 0.50 and 1.60 for predicting no change"}}, "known_limit": "Against 12 measured cases on GaN and SiC, ten of this method's conduction edges were within about 0.8 eV, as often high as low. MgO's was about 3 eV too low, and that of an oxide of Al and Ti 1.5 eV too high. So a change in the barrier for electrons between insulators was no better than predicting none. Where our DFT code holds a lanthanide's 4f shell in the core, it uses pslibrary's PAW files with an added f projector. That projector was set by agreement with VASP, so a repeat in VASP isn't wholly independent.", "caveats": ["The learned potential treated Pr as La. DFT has Pr with its 4f shell in the core, so the edges leave out any 4f levels.", "By our own rule, a cell is partly crystallised if its cations' strongest Bragg peak is over half a perfect crystal's. Glassy ones have 0.15 to 0.4 of it, and some lie between.", "The hybrid's gaps of these glasses can miss those of real films by about 2 eV either way. Silica's is 9.9 eV against a measured 8.9 (Afanas'ev and Stesmans, 2000), and MgO's barriers on GaN are 2.3 eV for holes and 0.1 for electrons, against a measured 1.2 and 2.8 (Supardan and colleagues, 2019)."], "against_photoemission": "This very pair wasn't compared. In the check's Ta₂O₅ on GaN, the insulator's conduction edge over the channel's valence edge is 0.78 eV above one group's measured value, and the barrier for holes is 0.44 eV above one group's measured value. This design may miss by another amount.", "quench_ps": 13.8, "partly_crystallised": false, "strongest_bragg_peak_of_the_cations": 0.296, "barriers_ev": {"electrons": 1.349, "holes": 1.458}, "r2scan_gap_at_one_k_point_ev": 2.233, "largest_force_left_ev_angstrom": 0.671, "structure_from_learned_potential": {"lattice_angstrom": [[9.567, 5.524, 0.0], [-9.567, 5.524, 0.0], [0.0, 0.0, 46.124]], "sites_fractional": [["Ga", 0.004, 0.5008, 0.6082], ["Ga", 0.1662, 0.8362, 0.6078], ["Ga", 0.9953, 0.0014, 0.6113], ["Ga", 0.1696, 0.3319, 0.6116], ["Ga", 0.3288, 0.666, 0.6097], ["Ga", 0.3323, 0.1679, 0.6055], ["Ga", 0.5003, 0.5022, 0.6066], ["Ga", 0.6651, 0.8289, 0.6071], ["Ga", 0.4993, 0.9973, 0.6061], ["Ga", 0.6639, 0.3339, 0.6073], ["Ga", 0.8353, 0.6628, 0.6068], ["Ga", 0.8354, 0.1751, 0.6102], ["N", 0.1665, 0.6696, 0.5942], ["N", 0.3327, 0.9992, 0.5936], ["N", 0.1625, 0.1644, 0.5949], ["N", 0.331, 0.501, 0.5952], ["N", 0.4976, 0.8288, 0.595], ["N", 0.4997, 0.3357, 0.5933], ["N", 0.6704, 0.667, 0.5932], ["N", 0.8296, 0.0026, 0.5959], ["N", 0.6663, 0.1674, 0.5943], ["N", 0.8347, 0.496, 0.5943], ["N", 0.9985, 0.836, 0.5956], ["N", 0.0052, 0.3347, 0.5955], ["Ga", 0.1669, 0.667, 0.552], ["Ga", 0.3329, 0.9995, 0.5514], ["Ga", 0.1651, 0.1666, 0.5525], ["Ga", 0.332, 0.4997, 0.5526], ["Ga", 0.4992, 0.8319, 0.552], ["Ga", 0.5003, 0.3339, 0.5513], ["Ga", 0.6672, 0.6667, 0.5513], ["Ga", 0.8335, 0.001, 0.5529], ["Ga", 0.6675, 0.167, 0.552], ["Ga", 0.8338, 0.4993, 0.5518], ["Ga", 0.0, 0.8346, 0.5525], ["Ga", 0.0012, 0.3333, 0.5528], ["N", 0.0, 0.5, 0.5381], ["N", 0.1667, 0.8333, 0.5381], ["N", 0.0, 0.0, 0.5381], ["N", 0.1667, 0.3333, 0.5381], ["N", 0.3333, 0.6667, 0.5381], ["N", 0.3333, 0.1667, 0.5381], ["N", 0.5, 0.5, 0.5381], ["N", 0.6667, 0.8333, 0.5381], ["N", 0.5, 0.0, 0.5381], ["N", 0.6667, 0.3333, 0.5381], ["N", 0.8333, 0.6667, 0.5381], ["N", 0.8333, 0.1667, 0.5381], ["Ga", 0.0, 0.5, 0.4957], ["Ga", 0.1667, 0.8333, 0.4957], ["Ga", 0.0, 0.0, 0.4957], ["Ga", 0.1667, 0.3333, 0.4957], ["Ga", 0.3333, 0.6667, 0.4957], ["Ga", 0.3333, 0.1667, 0.4957], ["Ga", 0.5, 0.5, 0.4957], ["Ga", 0.6667, 0.8333, 0.4957], ["Ga", 0.5, 0.0, 0.4957], ["Ga", 0.6667, 0.3333, 0.4957], ["Ga", 0.8333, 0.6667, 0.4957], ["Ga", 0.8333, 0.1667, 0.4957], ["N", 0.1667, 0.6667, 0.4818], ["N", 0.3333, 1.0, 0.4818], ["N", 0.1667, 0.1667, 0.4818], ["N", 0.3333, 0.5, 0.4818], ["N", 0.5, 0.8333, 0.4818], ["N", 0.5, 0.3333, 0.4818], ["N", 0.6667, 0.6667, 0.4818], ["N", 0.8333, 1.0, 0.4818], ["N", 0.6667, 0.1667, 0.4818], ["N", 0.8333, 0.5, 0.4818], ["N", 0.0, 0.8333, 0.4818], ["N", 1.0, 0.3333, 0.4818], ["Ga", 0.1667, 0.6667, 0.4394], ["Ga", 0.3333, 1.0, 0.4394], ["Ga", 0.1667, 0.1667, 0.4394], ["Ga", 0.3333, 0.5, 0.4394], ["Ga", 0.5, 0.8333, 0.4394], ["Ga", 0.5, 0.3333, 0.4394], ["Ga", 0.6667, 0.6667, 0.4394], ["Ga", 0.8333, 1.0, 0.4394], ["Ga", 0.6667, 0.1667, 0.4394], ["Ga", 0.8333, 0.5, 0.4394], ["Ga", 0.0, 0.8333, 0.4394], ["Ga", 1.0, 0.3333, 0.4394], ["N", 0.0, 0.5, 0.4255], ["N", 0.1667, 0.8333, 0.4255], ["N", 0.0, 0.0, 0.4255], ["N", 0.1667, 0.3333, 0.4255], ["N", 0.3333, 0.6667, 0.4255], ["N", 0.3333, 0.1667, 0.4255], ["N", 0.5, 0.5, 0.4255], ["N", 0.6667, 0.8333, 0.4255], ["N", 0.5, 0.0, 0.4255], ["N", 0.6667, 0.3333, 0.4255], ["N", 0.8333, 0.6667, 0.4255], ["N", 0.8333, 0.1667, 0.4255], ["Ga", 0.0, 0.5, 0.3831], ["Ga", 0.1667, 0.8333, 0.3831], ["Ga", 0.0, 0.0, 0.3831], ["Ga", 0.1667, 0.3333, 0.3831], ["Ga", 0.3333, 0.6667, 0.3831], ["Ga", 0.3333, 0.1667, 0.3831], ["Ga", 0.5, 0.5, 0.3831], ["Ga", 0.6667, 0.8333, 0.3831], ["Ga", 0.5, 0.0, 0.3831], ["Ga", 0.6667, 0.3333, 0.3831], ["Ga", 0.8333, 0.6667, 0.3831], ["Ga", 0.8333, 0.1667, 0.3831], ["N", 0.1667, 0.6667, 0.3692], ["N", 0.3333, 1.0, 0.3692], ["N", 0.1667, 0.1667, 0.3692], ["N", 0.3333, 0.5, 0.3692], ["N", 0.5, 0.8333, 0.3692], ["N", 0.5, 0.3333, 0.3692], ["N", 0.6667, 0.6667, 0.3692], ["N", 0.8333, 1.0, 0.3692], ["N", 0.6667, 0.1667, 0.3692], ["N", 0.8333, 0.5, 0.3692], ["N", 0.0, 0.8333, 0.3692], ["N", 1.0, 0.3333, 0.3692], ["H", 0.3333, 1.0, 0.3471], ["H", 0.1667, 0.1667, 0.3471], ["H", 0.3333, 0.5, 0.3471], ["H", 0.5, 0.8333, 0.3471], ["H", 0.6667, 0.6667, 0.3471], ["H", 0.6667, 0.1667, 0.3471], ["H", 0.8333, 0.5, 0.3471], ["H", 0.0, 0.8333, 0.3471], ["H", 1.0, 0.3333, 0.3471], ["Ga", 0.0026, 0.4987, 0.0021], ["Ga", 0.1643, 0.8313, 0.0001], ["Ga", 0.9939, 0.9958, 0.9977], ["Ga", 0.1623, 0.3268, 0.0004], ["Ga", 0.3299, 0.6625, 0.9996], ["Ga", 0.3312, 0.1649, 0.9982], ["Ga", 0.5036, 0.5031, 0.9962], ["Ga", 0.6597, 0.8361, 0.0007], ["Ga", 0.4916, 0.9933, 0.002], ["Ga", 0.6706, 0.3394, 0.0035], ["Ga", 0.836, 0.6654, 0.0004], ["Ga", 0.8304, 0.1648, 0.9993], ["N", 0.1677, 0.6657, 0.0142], ["N", 0.3298, 0.0004, 0.0143], ["N", 0.1629, 0.1602, 0.0132], ["N", 0.3323, 0.496, 0.0121], ["N", 0.4933, 0.8288, 0.0152], ["N", 0.4984, 0.335, 0.0129], ["N", 0.6679, 0.6695, 0.0122], ["N", 0.8298, 0.9986, 0.0136], ["N", 0.6626, 0.1642, 0.0131], ["N", 0.8382, 0.5036, 0.0158], ["N", 0.9971, 0.8335, 0.0137], ["N", 0.9976, 0.3296, 0.0143], ["Ga", 0.1676, 0.6672, 0.0564], ["Ga", 0.3325, 0.0005, 0.0563], ["Ga", 0.1661, 0.165, 0.0557], ["Ga", 0.3337, 0.4995, 0.0554], ["Ga", 0.4991, 0.8324, 0.057], ["Ga", 0.4985, 0.3336, 0.0557], ["Ga", 0.6666, 0.6666, 0.0555], ["Ga", 0.8337, 0.9998, 0.0559], ["Ga", 0.6666, 0.1659, 0.0563], ["Ga", 0.8346, 0.5014, 0.0574], ["Ga", 0.9997, 0.834, 0.0559], ["Ga", 0.9998, 0.3325, 0.0565], ["N", 0.0, 0.5, 0.0702], ["N", 0.1667, 0.8333, 0.0702], ["N", 0.0, 0.0, 0.0702], ["N", 0.1667, 0.3333, 0.0702], ["N", 0.3333, 0.6667, 0.0702], ["N", 0.3333, 0.1667, 0.0702], ["N", 0.5, 0.5, 0.0702], ["N", 0.6667, 0.8333, 0.0702], ["N", 0.5, 0.0, 0.0702], ["N", 0.6667, 0.3333, 0.0702], ["N", 0.8333, 0.6667, 0.0702], ["N", 0.8333, 0.1667, 0.0702], ["Ga", 0.0, 0.5, 0.1126], ["Ga", 0.1667, 0.8333, 0.1126], ["Ga", 0.0, 0.0, 0.1126], ["Ga", 0.1667, 0.3333, 0.1126], ["Ga", 0.3333, 0.6667, 0.1126], ["Ga", 0.3333, 0.1667, 0.1126], ["Ga", 0.5, 0.5, 0.1126], ["Ga", 0.6667, 0.8333, 0.1126], ["Ga", 0.5, 0.0, 0.1126], ["Ga", 0.6667, 0.3333, 0.1126], ["Ga", 0.8333, 0.6667, 0.1126], ["Ga", 0.8333, 0.1667, 0.1126], ["N", 0.1667, 0.6667, 0.1265], ["N", 0.3333, 1.0, 0.1265], ["N", 0.1667, 0.1667, 0.1265], ["N", 0.3333, 0.5, 0.1265], ["N", 0.5, 0.8333, 0.1265], ["N", 0.5, 0.3333, 0.1265], ["N", 0.6667, 0.6667, 0.1265], ["N", 0.8333, 1.0, 0.1265], ["N", 0.6667, 0.1667, 0.1265], ["N", 0.8333, 0.5, 0.1265], ["N", 0.0, 0.8333, 0.1265], ["N", 1.0, 0.3333, 0.1265], ["Ga", 0.1667, 0.6667, 0.1689], ["Ga", 0.3333, 1.0, 0.1689], ["Ga", 0.1667, 0.1667, 0.1689], ["Ga", 0.3333, 0.5, 0.1689], ["Ga", 0.5, 0.8333, 0.1689], ["Ga", 0.5, 0.3333, 0.1689], ["Ga", 0.6667, 0.6667, 0.1689], ["Ga", 0.8333, 1.0, 0.1689], ["Ga", 0.6667, 0.1667, 0.1689], ["Ga", 0.8333, 0.5, 0.1689], ["Ga", 0.0, 0.8333, 0.1689], ["Ga", 1.0, 0.3333, 0.1689], ["N", 0.0, 0.5, 0.1828], ["N", 0.1667, 0.8333, 0.1828], ["N", 0.0, 0.0, 0.1828], ["N", 0.1667, 0.3333, 0.1828], ["N", 0.3333, 0.6667, 0.1828], ["N", 0.3333, 0.1667, 0.1828], ["N", 0.5, 0.5, 0.1828], ["N", 0.6667, 0.8333, 0.1828], ["N", 0.5, 0.0, 0.1828], ["N", 0.6667, 0.3333, 0.1828], ["N", 0.8333, 0.6667, 0.1828], ["N", 0.8333, 0.1667, 0.1828], ["Ga", 0.0, 0.5, 0.2252], ["Ga", 0.1667, 0.8333, 0.2252], ["Ga", 0.0, 0.0, 0.2252], ["Ga", 0.1667, 0.3333, 0.2252], ["Ga", 0.3333, 0.6667, 0.2252], ["Ga", 0.3333, 0.1667, 0.2252], ["Ga", 0.5, 0.5, 0.2252], ["Ga", 0.6667, 0.8333, 0.2252], ["Ga", 0.5, 0.0, 0.2252], ["Ga", 0.6667, 0.3333, 0.2252], ["Ga", 0.8333, 0.6667, 0.2252], ["Ga", 0.8333, 0.1667, 0.2252], ["N", 0.1667, 0.6667, 0.2391], ["N", 0.3333, 1.0, 0.2391], ["N", 0.1667, 0.1667, 0.2391], ["N", 0.3333, 0.5, 0.2391], ["N", 0.5, 0.8333, 0.2391], ["N", 0.5, 0.3333, 0.2391], ["N", 0.6667, 0.6667, 0.2391], ["N", 0.8333, 1.0, 0.2391], ["N", 0.6667, 0.1667, 0.2391], ["N", 0.8333, 0.5, 0.2391], ["N", 0.0, 0.8333, 0.2391], ["N", 1.0, 0.3333, 0.2391], ["H", 0.3333, 1.0, 0.2612], ["H", 0.1667, 0.1667, 0.2612], ["H", 0.3333, 0.5, 0.2612], ["H", 0.5, 0.8333, 0.2612], ["H", 0.6667, 0.6667, 0.2612], ["H", 0.6667, 0.1667, 0.2612], ["H", 0.8333, 0.5, 0.2612], ["H", 0.0, 0.8333, 0.2612], ["H", 1.0, 0.3333, 0.2612], ["O", 0.02, 0.5197, 0.6485], ["O", 0.9386, 0.8452, 0.8987], ["Pr", 0.3579, 0.5213, 0.681], ["O", 0.6758, 0.1659, 0.7822], ["Pr", 0.0217, 0.8219, 0.7243], ["O", 0.2306, 0.9447, 0.8711], ["Ta", 0.2672, 0.3578, 0.8445], ["O", 0.9674, 0.9859, 0.9571], ["Ta", 0.68, 0.0058, 0.8808], ["Pr", 0.5352, 0.6632, 0.8597], ["Pr", 0.1609, 0.957, 0.9272], ["Ta", 0.6951, 0.664, 0.6675], ["O", 0.0006, 0.4911, 0.9616], ["O", 0.9827, 0.0135, 0.6511], ["O", 0.4635, 0.2706, 0.9027], ["O", 0.2921, 0.3177, 0.7978], ["O", 0.0712, 0.2708, 0.8471], ["Pr", 0.5981, 0.9376, 0.8052], ["O", 0.8438, 0.5079, 0.8531], ["O", 0.77, 0.3702, 0.91], ["O", 0.1515, 0.829, 0.9616], ["O", 0.6973, 0.6061, 0.886], ["O", 0.5867, 0.5531, 0.6987], ["O", 0.2558, 0.1722, 0.8475], ["Ta", 0.8535, 0.0977, 0.7458], ["O", 0.3534, 0.1221, 0.7865], ["O", 0.8732, 0.7305, 0.7601], ["O", 0.1443, 0.6364, 0.8567], ["O", 0.3475, 0.166, 0.6453], ["O", 0.7996, 0.7985, 0.6972], ["O", 0.3447, 0.5315, 0.8237], ["O", 0.2001, 0.3284, 0.651], ["O", 0.6346, 0.1742, 0.6936], ["O", 0.2734, 0.8029, 0.7047], ["Pr", 0.5575, 0.1903, 0.9367], ["O", 0.2579, 0.8622, 0.8208], ["O", 0.5566, 0.0123, 0.9085], ["Pr", 0.01, 0.7112, 0.7985], ["O", 0.6418, 0.3195, 0.648], ["O", 0.302, 0.665, 0.6505], ["O", 0.4905, 0.12, 0.836], ["O", 0.4741, 0.858, 0.8546], ["O", 0.1144, 0.1411, 0.9092], ["O", 0.2239, 0.3328, 0.7157], ["Ta", 0.8841, 0.6711, 0.8755], ["O", 0.8383, 0.2035, 0.6499], ["Ta", 0.3006, 0.7258, 0.741], ["Ta", 0.1191, 0.3927, 0.7359], ["O", 0.488, 0.4896, 0.7583], ["O", 0.341, 0.1685, 0.9579], ["Ta", 0.4627, 0.8257, 0.9367], ["O", 0.9146, 0.4755, 0.7857], ["O", 0.7442, 0.1755, 0.8629], ["O", 0.0166, 0.3261, 0.9128], ["O", 0.5648, 0.7819, 0.9056], ["O", 0.8431, 0.6481, 0.9588], ["O", 0.917, 0.2947, 0.731], ["Pr", 0.7479, 0.771, 0.9334], ["O", 0.6801, 0.3493, 0.7402], ["O", 0.7869, 0.971, 0.7769], ["Ta", 0.1824, 0.1419, 0.7762], ["O", 0.6267, 0.8476, 0.9606], ["O", 0.2178, 0.5432, 0.7614], ["Pr", 0.7724, 0.0091, 0.6765], ["O", 0.5201, 0.5309, 0.6458], ["Ta", 0.987, 0.1746, 0.9353], ["Pr", 0.9981, 0.0216, 0.8626], ["Ta", 0.3101, 0.0515, 0.8256], ["Pr", 0.5028, 0.0969, 0.7368], ["Ta", 0.495, 0.147, 0.6653], ["O", 0.4664, 0.9678, 0.9615], ["O", 0.6644, 0.8054, 0.6481], ["Pr", 0.8386, 0.391, 0.6824], ["O", 0.9397, 0.0542, 0.7169], ["O", 0.9768, 0.6277, 0.9066], ["Pr", 0.9753, 0.4033, 0.872], ["O", 0.1457, 0.5207, 0.7051], ["O", 0.3188, 0.4542, 0.8799], ["O", 0.8396, 0.1615, 0.9594], ["O", 0.7104, 0.3736, 0.9643], ["O", 0.5212, 0.5226, 0.9565], ["O", 0.818, 0.6274, 0.6472], ["O", 0.3121, 0.7878, 0.9067], ["Ta", 0.8699, 0.5051, 0.9401], ["O", 0.4377, 0.8725, 0.7634], ["O", 0.0938, 0.0037, 0.8036], ["Ta", 0.1537, 0.686, 0.6717], ["Ta", 0.7298, 0.3579, 0.7781], ["O", 0.4895, 0.4338, 0.8412], ["Pr", 0.651, 0.7057, 0.742], ["Ta", 0.286, 0.8095, 0.8668], ["O", 0.8332, 0.0352, 0.9039], ["Ta", 0.486, 0.4911, 0.7978], ["O", 0.6835, 0.0162, 0.7264], ["O", 0.06, 0.2226, 0.7644], ["O", 0.4936, 0.9968, 0.6468], ["O", 0.9883, 0.6375, 0.6943], ["O", 0.6298, 0.4273, 0.7985], ["O", 0.1626, 0.8276, 0.6487], ["Pr", 0.6057, 0.3309, 0.8642], ["O", 0.7292, 0.9138, 0.8504], ["O", 0.1478, 0.7537, 0.7562], ["O", 0.9411, 0.7889, 0.8429], ["O", 0.3735, 0.1091, 0.6977], ["Pr", 0.3436, 0.3647, 0.9275], ["O", 0.177, 0.0629, 0.7408], ["O", 0.1421, 0.2909, 0.9605], ["Pr", 0.1738, 0.1429, 0.6799], ["O", 0.3428, 0.6722, 0.9588], ["O", 0.5873, 0.6881, 0.8012], ["O", 0.4358, 0.6901, 0.722]]}, "structure_after_r2scan": {"lattice_angstrom": [[9.567, 5.524, 0.0], [-9.567, 5.524, 0.0], [0.0, 0.0, 46.124]], "sites_fractional": [["Ga", 0.0058, 0.5018, 0.6079], ["Ga", 0.1685, 0.8362, 0.6086], ["Ga", 0.9966, 0.0026, 0.6114], ["Ga", 0.1725, 0.3324, 0.6123], ["Ga", 0.3311, 0.6659, 0.6106], ["Ga", 0.3347, 0.1683, 0.6062], ["Ga", 0.5032, 0.5046, 0.608], ["Ga", 0.6673, 0.832, 0.6072], ["Ga", 0.5008, 0.9987, 0.6063], ["Ga", 0.6661, 0.3349, 0.6084], ["Ga", 0.8368, 0.6648, 0.6078], ["Ga", 0.8378, 0.1769, 0.6103], ["N", 0.1699, 0.6708, 0.5944], ["N", 0.3338, 0.9995, 0.5937], ["N", 0.1651, 0.1652, 0.5952], ["N", 0.3338, 0.5019, 0.5957], ["N", 0.4986, 0.8297, 0.5952], ["N", 0.5023, 0.3377, 0.5941], ["N", 0.6722, 0.669, 0.5936], ["N", 0.8316, 0.0045, 0.5957], ["N", 0.6678, 0.1692, 0.5945], ["N", 0.8354, 0.4978, 0.5947], ["N", 0.0011, 0.8366, 0.5959], ["N", 0.0081, 0.336, 0.5955], ["Ga", 0.1676, 0.6674, 0.5523], ["Ga", 0.3328, 0.9995, 0.5517], ["Ga", 0.1655, 0.1668, 0.5528], ["Ga", 0.3324, 0.4998, 0.553], ["Ga", 0.4992, 0.8318, 0.5522], ["Ga", 0.5007, 0.3344, 0.5519], ["Ga", 0.6674, 0.6668, 0.5517], ["Ga", 0.8337, 0.0013, 0.5529], ["Ga", 0.6677, 0.1674, 0.5522], ["Ga", 0.8336, 0.4995, 0.5521], ["Ga", 0.0003, 0.8346, 0.5528], ["Ga", 0.0018, 0.3334, 0.5529], ["N", 0.0, 0.5, 0.5381], ["N", 0.1667, 0.8333, 0.5381], ["N", 0.0, 0.0, 0.5381], ["N", 0.1667, 0.3333, 0.5381], ["N", 0.3333, 0.6667, 0.5381], ["N", 0.3333, 0.1667, 0.5381], ["N", 0.5, 0.5, 0.5381], ["N", 0.6667, 0.8333, 0.5381], ["N", 0.5, 0.0, 0.5381], ["N", 0.6667, 0.3333, 0.5381], ["N", 0.8333, 0.6667, 0.5381], ["N", 0.8333, 0.1667, 0.5381], ["Ga", 0.0, 0.5, 0.4957], ["Ga", 0.1667, 0.8333, 0.4957], ["Ga", 0.0, 0.0, 0.4957], ["Ga", 0.1667, 0.3333, 0.4957], ["Ga", 0.3333, 0.6667, 0.4957], ["Ga", 0.3333, 0.1667, 0.4957], ["Ga", 0.5, 0.5, 0.4957], ["Ga", 0.6667, 0.8333, 0.4957], ["Ga", 0.5, 0.0, 0.4957], ["Ga", 0.6667, 0.3333, 0.4957], ["Ga", 0.8333, 0.6667, 0.4957], ["Ga", 0.8333, 0.1667, 0.4957], ["N", 0.1667, 0.6667, 0.4818], ["N", 0.3333, 1.0, 0.4818], ["N", 0.1667, 0.1667, 0.4818], ["N", 0.3333, 0.5, 0.4818], ["N", 0.5, 0.8333, 0.4818], ["N", 0.5, 0.3333, 0.4818], ["N", 0.6667, 0.6667, 0.4818], ["N", 0.8333, 1.0, 0.4818], ["N", 0.6667, 0.1667, 0.4818], ["N", 0.8333, 0.5, 0.4818], ["N", 0.0, 0.8333, 0.4818], ["N", 1.0, 0.3333, 0.4818], ["Ga", 0.1667, 0.6667, 0.4394], ["Ga", 0.3333, 1.0, 0.4394], ["Ga", 0.1667, 0.1667, 0.4394], ["Ga", 0.3333, 0.5, 0.4394], ["Ga", 0.5, 0.8333, 0.4394], ["Ga", 0.5, 0.3333, 0.4394], ["Ga", 0.6667, 0.6667, 0.4394], ["Ga", 0.8333, 1.0, 0.4394], ["Ga", 0.6667, 0.1667, 0.4394], ["Ga", 0.8333, 0.5, 0.4394], ["Ga", 0.0, 0.8333, 0.4394], ["Ga", 1.0, 0.3333, 0.4394], ["N", 0.0, 0.5, 0.4255], ["N", 0.1667, 0.8333, 0.4255], ["N", 0.0, 0.0, 0.4255], ["N", 0.1667, 0.3333, 0.4255], ["N", 0.3333, 0.6667, 0.4255], ["N", 0.3333, 0.1667, 0.4255], ["N", 0.5, 0.5, 0.4255], ["N", 0.6667, 0.8333, 0.4255], ["N", 0.5, 0.0, 0.4255], ["N", 0.6667, 0.3333, 0.4255], ["N", 0.8333, 0.6667, 0.4255], ["N", 0.8333, 0.1667, 0.4255], ["Ga", 0.0, 0.5, 0.3831], ["Ga", 0.1667, 0.8333, 0.3831], ["Ga", 0.0, 0.0, 0.3831], ["Ga", 0.1667, 0.3333, 0.3831], ["Ga", 0.3333, 0.6667, 0.3831], ["Ga", 0.3333, 0.1667, 0.3831], ["Ga", 0.5, 0.5, 0.3831], ["Ga", 0.6667, 0.8333, 0.3831], ["Ga", 0.5, 0.0, 0.3831], ["Ga", 0.6667, 0.3333, 0.3831], ["Ga", 0.8333, 0.6667, 0.3831], ["Ga", 0.8333, 0.1667, 0.3831], ["N", 0.1667, 0.6667, 0.3692], ["N", 0.3333, 1.0, 0.3692], ["N", 0.1667, 0.1667, 0.3692], ["N", 0.3333, 0.5, 0.3692], ["N", 0.5, 0.8333, 0.3692], ["N", 0.5, 0.3333, 0.3692], ["N", 0.6667, 0.6667, 0.3692], ["N", 0.8333, 1.0, 0.3692], ["N", 0.6667, 0.1667, 0.3692], ["N", 0.8333, 0.5, 0.3692], ["N", 0.0, 0.8333, 0.3692], ["N", 1.0, 0.3333, 0.3692], ["H", 0.3333, 1.0, 0.3471], ["H", 0.1667, 0.1667, 0.3471], ["H", 0.3333, 0.5, 0.3471], ["H", 0.5, 0.8333, 0.3471], ["H", 0.6667, 0.6667, 0.3471], ["H", 0.6667, 0.1667, 0.3471], ["H", 0.8333, 0.5, 0.3471], ["H", 0.0, 0.8333, 0.3471], ["H", 1.0, 0.3333, 0.3471], ["Ga", 0.003, 0.4971, 0.0018], ["Ga", 0.1654, 0.829, 0.9998], ["Ga", 0.9925, 0.9935, 0.9974], ["Ga", 0.1629, 0.3253, 0.9995], ["Ga", 0.3303, 0.6612, 0.9995], ["Ga", 0.3307, 0.1627, 0.9976], ["Ga", 0.5028, 0.5008, 0.9952], ["Ga", 0.6602, 0.8344, 0.9999], ["Ga", 0.492, 0.9909, 0.0014], ["Ga", 0.6696, 0.3358, 0.003], ["Ga", 0.8365, 0.6618, 0.9997], ["Ga", 0.8314, 0.1634, 0.9993], ["N", 0.1677, 0.6632, 0.0144], ["N", 0.3311, 0.9992, 0.0141], ["N", 0.1627, 0.1585, 0.0128], ["N", 0.3328, 0.4942, 0.0119], ["N", 0.4945, 0.8275, 0.0149], ["N", 0.4982, 0.3333, 0.0125], ["N", 0.6681, 0.667, 0.0114], ["N", 0.8294, 0.9967, 0.0135], ["N", 0.663, 0.1618, 0.0132], ["N", 0.8375, 0.5002, 0.0154], ["N", 0.997, 0.8309, 0.0133], ["N", 0.9988, 0.3282, 0.014], ["Ga", 0.1675, 0.6668, 0.0564], ["Ga", 0.3327, 0.0005, 0.0561], ["Ga", 0.166, 0.1648, 0.0554], ["Ga", 0.3336, 0.4991, 0.0551], ["Ga", 0.4992, 0.8323, 0.0567], ["Ga", 0.4984, 0.3335, 0.0554], ["Ga", 0.6667, 0.6664, 0.0551], ["Ga", 0.8335, 0.9995, 0.0558], ["Ga", 0.6664, 0.1655, 0.0561], ["Ga", 0.8346, 0.5011, 0.0572], ["Ga", 0.9995, 0.8336, 0.0556], ["Ga", 0.0001, 0.3324, 0.0563], ["N", 0.0, 0.5, 0.0702], ["N", 0.1667, 0.8333, 0.0702], ["N", 0.0, 0.0, 0.0702], ["N", 0.1667, 0.3333, 0.0702], ["N", 0.3333, 0.6667, 0.0702], ["N", 0.3333, 0.1667, 0.0702], ["N", 0.5, 0.5, 0.0702], ["N", 0.6667, 0.8333, 0.0702], ["N", 0.5, 0.0, 0.0702], ["N", 0.6667, 0.3333, 0.0702], ["N", 0.8333, 0.6667, 0.0702], ["N", 0.8333, 0.1667, 0.0702], ["Ga", 0.0, 0.5, 0.1126], ["Ga", 0.1667, 0.8333, 0.1126], ["Ga", 0.0, 0.0, 0.1126], ["Ga", 0.1667, 0.3333, 0.1126], ["Ga", 0.3333, 0.6667, 0.1126], ["Ga", 0.3333, 0.1667, 0.1126], ["Ga", 0.5, 0.5, 0.1126], ["Ga", 0.6667, 0.8333, 0.1126], ["Ga", 0.5, 0.0, 0.1126], ["Ga", 0.6667, 0.3333, 0.1126], ["Ga", 0.8333, 0.6667, 0.1126], ["Ga", 0.8333, 0.1667, 0.1126], ["N", 0.1667, 0.6667, 0.1265], ["N", 0.3333, 1.0, 0.1265], ["N", 0.1667, 0.1667, 0.1265], ["N", 0.3333, 0.5, 0.1265], ["N", 0.5, 0.8333, 0.1265], ["N", 0.5, 0.3333, 0.1265], ["N", 0.6667, 0.6667, 0.1265], ["N", 0.8333, 1.0, 0.1265], ["N", 0.6667, 0.1667, 0.1265], ["N", 0.8333, 0.5, 0.1265], ["N", 0.0, 0.8333, 0.1265], ["N", 1.0, 0.3333, 0.1265], ["Ga", 0.1667, 0.6667, 0.1689], ["Ga", 0.3333, 1.0, 0.1689], ["Ga", 0.1667, 0.1667, 0.1689], ["Ga", 0.3333, 0.5, 0.1689], ["Ga", 0.5, 0.8333, 0.1689], ["Ga", 0.5, 0.3333, 0.1689], ["Ga", 0.6667, 0.6667, 0.1689], ["Ga", 0.8333, 1.0, 0.1689], ["Ga", 0.6667, 0.1667, 0.1689], ["Ga", 0.8333, 0.5, 0.1689], ["Ga", 0.0, 0.8333, 0.1689], ["Ga", 1.0, 0.3333, 0.1689], ["N", 0.0, 0.5, 0.1828], ["N", 0.1667, 0.8333, 0.1828], ["N", 0.0, 0.0, 0.1828], ["N", 0.1667, 0.3333, 0.1828], ["N", 0.3333, 0.6667, 0.1828], ["N", 0.3333, 0.1667, 0.1828], ["N", 0.5, 0.5, 0.1828], ["N", 0.6667, 0.8333, 0.1828], ["N", 0.5, 0.0, 0.1828], ["N", 0.6667, 0.3333, 0.1828], ["N", 0.8333, 0.6667, 0.1828], ["N", 0.8333, 0.1667, 0.1828], ["Ga", 0.0, 0.5, 0.2252], ["Ga", 0.1667, 0.8333, 0.2252], ["Ga", 0.0, 0.0, 0.2252], ["Ga", 0.1667, 0.3333, 0.2252], ["Ga", 0.3333, 0.6667, 0.2252], ["Ga", 0.3333, 0.1667, 0.2252], ["Ga", 0.5, 0.5, 0.2252], ["Ga", 0.6667, 0.8333, 0.2252], ["Ga", 0.5, 0.0, 0.2252], ["Ga", 0.6667, 0.3333, 0.2252], ["Ga", 0.8333, 0.6667, 0.2252], ["Ga", 0.8333, 0.1667, 0.2252], ["N", 0.1667, 0.6667, 0.2391], ["N", 0.3333, 1.0, 0.2391], ["N", 0.1667, 0.1667, 0.2391], ["N", 0.3333, 0.5, 0.2391], ["N", 0.5, 0.8333, 0.2391], ["N", 0.5, 0.3333, 0.2391], ["N", 0.6667, 0.6667, 0.2391], ["N", 0.8333, 1.0, 0.2391], ["N", 0.6667, 0.1667, 0.2391], ["N", 0.8333, 0.5, 0.2391], ["N", 0.0, 0.8333, 0.2391], ["N", 1.0, 0.3333, 0.2391], ["H", 0.3333, 1.0, 0.2612], ["H", 0.1667, 0.1667, 0.2612], ["H", 0.3333, 0.5, 0.2612], ["H", 0.5, 0.8333, 0.2612], ["H", 0.6667, 0.6667, 0.2612], ["H", 0.6667, 0.1667, 0.2612], ["H", 0.8333, 0.5, 0.2612], ["H", 0.0, 0.8333, 0.2612], ["H", 1.0, 0.3333, 0.2612], ["O", 0.0217, 0.5231, 0.6475], ["O", 0.9252, 0.8331, 0.9], ["Pr", 0.3596, 0.5122, 0.6827], ["O", 0.6731, 0.1557, 0.7688], ["Pr", 0.0014, 0.7887, 0.7246], ["O", 0.2099, 0.9105, 0.8814], ["Ta", 0.2681, 0.3373, 0.842], ["O", 0.9643, 0.9803, 0.9569], ["Ta", 0.6724, 0.9875, 0.8808], ["Pr", 0.5328, 0.6491, 0.8548], ["Pr", 0.1428, 0.9485, 0.9287], ["Ta", 0.7008, 0.681, 0.6686], ["O", 0.9987, 0.4837, 0.9615], ["O", 0.9808, 0.013, 0.6509], ["O", 0.461, 0.2607, 0.901], ["O", 0.3018, 0.2717, 0.7949], ["O", 0.0721, 0.2613, 0.8474], ["Pr", 0.5949, 0.9768, 0.81], ["O", 0.8328, 0.4966, 0.8532], ["O", 0.7646, 0.3503, 0.9088], ["O", 0.1592, 0.8191, 0.9616], ["O", 0.6868, 0.5991, 0.8851], ["O", 0.5902, 0.5788, 0.7003], ["O", 0.2399, 0.1412, 0.8439], ["Ta", 0.8218, 0.1101, 0.7503], ["O", 0.3408, 0.0838, 0.7716], ["O", 0.8562, 0.7381, 0.7612], ["O", 0.1349, 0.6233, 0.856], ["O", 0.3528, 0.1614, 0.6457], ["O", 0.8119, 0.8199, 0.6984], ["O", 0.3396, 0.4983, 0.8181], ["O", 0.2074, 0.3269, 0.6513], ["O", 0.6353, 0.1536, 0.6953], ["O", 0.2619, 0.7854, 0.7086], ["Pr", 0.549, 0.1804, 0.9354], ["O", 0.2374, 0.876, 0.8228], ["O", 0.545, 0.0023, 0.9069], ["Pr", 0.9898, 0.7185, 0.7987], ["O", 0.6481, 0.3219, 0.6496], ["O", 0.3069, 0.6592, 0.6518], ["O", 0.4894, 0.1221, 0.8249], ["O", 0.462, 0.8501, 0.8529], ["O", 0.1136, 0.1396, 0.9087], ["O", 0.2323, 0.3172, 0.7174], ["Ta", 0.8741, 0.6611, 0.8755], ["O", 0.8421, 0.2088, 0.6496], ["Ta", 0.2808, 0.6965, 0.7458], ["Ta", 0.0931, 0.3554, 0.7304], ["O", 0.4807, 0.5025, 0.7566], ["O", 0.3379, 0.163, 0.9571], ["Ta", 0.4632, 0.8194, 0.9359], ["O", 0.8963, 0.4876, 0.786], ["O", 0.7203, 0.15, 0.8581], ["O", 0.0184, 0.3296, 0.9127], ["O", 0.5741, 0.7856, 0.9034], ["O", 0.8396, 0.6339, 0.9583], ["O", 0.8989, 0.3182, 0.7433], ["Pr", 0.7332, 0.7451, 0.933], ["O", 0.7209, 0.407, 0.7286], ["O", 0.7814, 0.9943, 0.7823], ["Ta", 0.1701, 0.1279, 0.766], ["O", 0.6276, 0.8398, 0.9597], ["O", 0.1845, 0.5022, 0.7581], ["Pr", 0.7735, 0.017, 0.6776], ["O", 0.5271, 0.5386, 0.6471], ["Ta", 0.9874, 0.1764, 0.9344], ["Pr", 0.9942, 0.0133, 0.8639], ["Ta", 0.3066, 0.061, 0.8135], ["Pr", 0.4723, 0.0371, 0.7339], ["Ta", 0.5022, 0.148, 0.6662], ["O", 0.4721, 0.9646, 0.9609], ["O", 0.6672, 0.8154, 0.6484], ["Pr", 0.8437, 0.3857, 0.6833], ["O", 0.942, 0.1531, 0.7134], ["O", 0.9644, 0.6128, 0.9061], ["Pr", 0.9677, 0.3908, 0.87], ["O", 0.1183, 0.4785, 0.6996], ["O", 0.3271, 0.4401, 0.8768], ["O", 0.8425, 0.1596, 0.9595], ["O", 0.7051, 0.3594, 0.9635], ["O", 0.5193, 0.517, 0.9552], ["O", 0.8223, 0.6423, 0.6482], ["O", 0.3155, 0.7514, 0.9054], ["Ta", 0.8653, 0.4886, 0.9393], ["O", 0.4253, 0.8384, 0.7688], ["O", 0.0936, 0.9932, 0.7941], ["Ta", 0.1566, 0.6789, 0.6719], ["Ta", 0.7452, 0.3631, 0.7652], ["O", 0.4858, 0.4029, 0.8386], ["Pr", 0.6451, 0.7258, 0.7426], ["Ta", 0.2741, 0.7951, 0.8685], ["O", 0.8374, 0.0454, 0.902], ["Ta", 0.4931, 0.4656, 0.7945], ["O", 0.6755, 0.9716, 0.7278], ["O", 0.0404, 0.1963, 0.7638], ["O", 0.4988, 0.999, 0.6468], ["O", 0.988, 0.6254, 0.6936], ["O", 0.6112, 0.3815, 0.7879], ["O", 0.1699, 0.8239, 0.6495], ["Pr", 0.6022, 0.3057, 0.862], ["O", 0.721, 0.9015, 0.8499], ["O", 0.1379, 0.7412, 0.759], ["O", 0.9369, 0.7869, 0.8442], ["O", 0.3769, 0.1074, 0.6979], ["Pr", 0.3415, 0.3531, 0.925], ["O", 0.1319, 0.0344, 0.7306], ["O", 0.1454, 0.2895, 0.9596], ["Pr", 0.1744, 0.1357, 0.6794], ["O", 0.3464, 0.6709, 0.9593], ["O", 0.6089, 0.6519, 0.8056], ["O", 0.4121, 0.6756, 0.7227]]}, "definitions": "The barrier for holes is the channel's valence edge less the insulator's, and that for electrons is the insulator's conduction edge less the channel's. By our own rule, the glass's valence edge passes over one filled level for every 20 anions, which in oxides usually puts it 0.2 to 0.7 eV under the highest, and with nitrogen can put it further. Its conduction edge passes over up to as many empty levels that are spread over fewer than ten atoms.", "run_times": ["r²SCAN and HSE06 on the channel's crystal in our DFT code (4 atoms): 11 s on 16 vCPUs (Intel Xeon).", "melt, quench and vibrations of the glass with PET-MAD, 6 runs (96 atoms): 1,605 to 1,787 s each on 4 vCPUs (AMD EPYC).", "r²SCAN relaxation of the glass in our DFT code, 6 runs (96 atoms): 270 to 1,523 s each on 16 vCPUs (Intel Xeon).", "levels of the glass in our DFT code, once with HSE06 and twice with dielectric-dependent PBE0, 6 runs (96 atoms): 278 to 512 s each on 16 vCPUs (Intel Xeon).", "melt and quench of the insulator on the channel with PET-MAD, 10 runs (279 atoms): 1,014 to 1,425 s each on 16 vCPUs (AMD EPYC).", "r²SCAN relaxation of the stack in our DFT code, 10 runs (369 atoms): 547 to 2,892 s each on 16 vCPUs (Intel Xeon)."]}